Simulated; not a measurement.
{"formula": "Ni3PoO6", "space_group": "R3", "property": "relaxed structure and formation energy", "method": {"name": "r²SCAN+U (U = 2.4 eV on Ni)", "program": "our DFT code", "known_error": "On oxides and halides with a U in our tests, it missed measured formation enthalpies by 0.03 eV per atom and volumes by 1% on average."}, "notes": ["DFT took every step of the relaxation. No distortion of lower symmetry was looked for, except any that an order of spins or orbitals brings, so the crystal may be unstable against one.", "The values with spin–orbit coupling rest on a further run, with no atom moved and the spins started along c. All the others leave it out. In our tests on six compounds, our DFT code and VASP differed by 0.01 eV per atom on average in the coupling's effect on the formation energy.", "The hull is built from a list of measured and predicted phases of these elements, in the same method. Most of those were relaxed by a learned potential and then loosely by DFT, which in a few left the potential's cell as it was.", "The energies of the metals with a U, and of O₂, F₂ and Cl₂, each have a shift that is fitted to measured formation enthalpies.", "The density takes Po's mass number as 209.", "A label such as Ni1 counts that element's sites, in the structure's order.", "Nearly all the compounds of Po from which the hull is built are copies of like elements' compounds, so a missing competing phase is likelier than usual.", "Polonium has no stable isotope, so this crystal is radioactive.", "Without spin–orbit coupling, the gap in r²SCAN+U of a compound of Pb, Bi or Po can be far wider than the real one, as it is in PbTe and Bi₂Te₃.", "r²SCAN+U can choose the wrong magnetic order, or give one to a crystal that really has none."], "caution": "Some of these results are doubtful; see the notes after them.", "values": {"formation_energy_eV_per_atom": -1.071, "energy_above_hull_meV_per_atom": 34, "band_gap_eV": 0.48, "gap_is_direct": false, "least_direct_gap_eV": 0.59, "density_g_per_cm3": 7.3, "volume_Å3_per_atom": 10.94, "magnetic_order": "ferrimagnetic", "kind_of_order_is_decided_in_this_method": true, "net_moment_μB_per_formula_unit": 2.0, "formation_energy_with_spin_orbit_eV_per_atom": -1.0, "band_gap_with_spin_orbit_eV": 0.5, "dimensions_of_bonding": 3, "is_polar": true, "nearest_neighbours_Å": {"Ni–O": 2.03, "Po–O": 2.05}, "neighbours": {"Ni1": "6 O (3 at 2.03 and 3 at 2.10 Å) [NiO₆ octahedron, angles 80 to 101°]", "Ni2": "6 O (3 at 2.03 and 3 at 2.14 Å) [NiO₆ octahedron, angles 79 to 103°]", "Ni3": "6 O (3 at 2.03 and 3 at 2.12 Å) [NiO₆ octahedron, angles 80 to 101°]", "Po": "6 O (3 at 2.05 and 3 at 2.11 Å) [PoO₆ octahedron, angles 81 to 101°]", "O1": "3 Ni (1 at 2.03, 1 at 2.10 and 1 at 2.14 Å) and 1 Po at 2.05 Å", "O2": "3 Ni (2 at 2.03 and 1 at 2.12 Å) and 1 Po at 2.11 Å"}, "shortest_distances_of_other_pairs_Å": {"Ni–Po": 2.82, "Ni–Ni": 2.86}, "lowest_mixture_of_other_formulas": [{"formula": "Ni7O8", "space_group": "Fm-3m", "share_of_atoms": 0.643, "formation_energy_eV_per_atom": -1.166, "structure_is_from": "our own calculations"}, {"formula": "PoO2", "space_group": "Pbca", "share_of_atoms": 0.3, "formation_energy_eV_per_atom": -1.189, "structure_is_by_analogy": true}, {"formula": "O2", "share_of_atoms": 0.057}], "energy_above_that_mixture_meV_per_atom": 34}, "structure": {"cell": {"a": 5.201, "c": 14.006}, "sites": [["Ni", "3a", 0, 0, 0], ["Ni", "3a", 0, 0, 0.2039], ["Ni", "3a", 0, 0, 0.4985], ["Po", "3a", 0, 0, 0.7001], ["O", "9b", 0.0305, 0.6643, 0.7668], ["O", "9b", 0.0289, 0.3657, 0.267]], "relaxed_in": "r²SCAN+U (U = 2.4 eV on Ni)", "before_relaxation": {"source": "a guess, made by putting other elements into another crystal's structure, with its cell estimated from like compounds, by learned potentials and a fit to DFT's volumes", "left_out_as_compressed": true, "compared_with": "the relaxed cell, which is over 3% larger"}}, "notes_on_the_results": {"notes": ["Through its 6 O, Ni1 shares a face with 1 Ni, edges with 3 Po, and corners with 9 Ni (Ni–O–Ni 119 to 133°). Through its 6 O, Ni2 shares a face with 1 Ni, edges with 3 Ni, and corners with 3 Ni (Ni–O–Ni 119°) and 6 Po. Through its 6 O, Ni3 shares a face with 1 Po, edges with 3 Ni, and corners with 6 Ni (Ni–O–Ni 133°) and 3 Po. Through its 6 O, Po shares a face with 1 Ni, edges with 3 Ni, and corners with 9 Ni.", "The formation energy is relative to Ni's fitted energy, simple cubic Po and O₂'s fitted energy.", "The PoO₂ in the mixture lies 73 meV per atom below a measured form, which is in space group Fm-3m (COD 1534201).", "Another structure of this formula, one built by analogy with a form of Mn₃TeO₆, in space group R-3, lies 76 meV per atom above the crystal.", "The relaxed crystal is itself among the listed phases, one built by analogy with a form of Ni₃TeO₆.", "Occupations of the d shells' natural orbitals, out of 1 for each spin, with U = 2.4 eV on Ni: Ni1, majority 1.00 × 2, 0.99 × 3 and minority 0.99 × 3, 0.16 × 2; Ni2, majority 1.00 × 3, 0.99 × 2 and minority 0.99 × 3, 0.14 × 2; Ni3, majority 1.00 × 2, 0.99 × 3 and minority 0.99 × 3, 0.16 × 2.", "The electrons with a U may settle in several states, and this is the lowest that a search found in this cell.", "The band gap is indirect, from a point near k = (0, 0, 0.6) to Γ. At their nearest, the two edges' k-points lie 0.27 Å⁻¹ apart. Both edges of the gap belong to the majority spin. The least direct gap within one spin lies at a point near k = (0, 0, 0.1). Here k is in the reciprocal axes of the conventional cell.", "Spin–orbit coupling changes the gap by at most a third, and on average narrows the direct gaps by under a third of the least one, so the bands are taken not to be inverted by it."]}, "run_times": {"relaxation_and_ground_state": ["Our DFT code, r²SCAN+U single point, 15 runs: from 23 s (10 atoms, 5×5×5 k-mesh, light settings) to 2.6 min (10 atoms, 7×7×7 k-mesh, spin-polarised) on 4 vCPUs (Intel Xeon), summing to 15 min.", "Our DFT code, r²SCAN+U single point, 9 runs (spin-polarised): from 16 s (20 atoms, 64 k-points, light settings) to 59 s (10 atoms, 8×8×8 k-mesh) on 16 vCPUs, summing to 4.8 min.", "Our DFT code, r²SCAN+U relaxation, 3 runs (10 atoms, spin-polarised): from 30 s (196 k-points, 2 steps) to 2.0 min (98 k-points, 13 steps) on 16 vCPUs, summing to 3.4 min.", "Our DFT code, r²SCAN+U search for the lowest filling of the orbitals (10 atoms, 25 k-points, spin-polarised, light settings): 17 s on 4 vCPUs (Intel Xeon).", "Our DFT code, r²SCAN+U single point with band energies (10 atoms, 7×7×7 k-mesh, bands at 174 k-points, spin-polarised): 56 s on 16 vCPUs (Intel Xeon).", "Our DFT code, r²SCAN+U single point with band energies, 3 runs (10 atoms, spin-polarised): from 89 s (5×5×5 k-mesh, bands at 17 k-points) to 2.6 min (7×7×7 k-mesh, bands at 10 k-points) on 4 vCPUs (Intel Xeon), summing to 6.6 min.", "Our DFT code, r²SCAN+U+SOC single point with band energies, 2 runs (10 atoms, 5×5×5 k-mesh): 1.9 min (bands at 17 k-points) and 3.4 min (with a search for the band edges over many further k-points) on 16 vCPUs (Intel Xeon).", "Together these used 5.2 vCPU-hours."]}}